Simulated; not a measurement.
{"formula": "Y3AuZn2", "space_group": "P4/mmm", "property": "optical response and colour of a metal", "method": {"name": "r²SCAN", "program": "dft", "known_error": "In our tests on 21 metals, its reflectance near 633 nm missed the measured one by 4 percentage points in the median, but by 19 to 28 in copper, TiN and AuAl₂, and in an earlier test by 38 in VN."}, "notes": ["The spectrum is that of independent particles, without local fields or spin–orbit coupling. The free electrons' damping isn't calculated, but taken as 0.1 eV. The transitions between bands are smeared by 0.1 eV, and their lifetimes, which would smooth peaks and dips, are left out.", "A reflectance is a flat surface's at normal incidence, and the colour is that of its mirror reflection in daylight. They and ε are means over polarisations. The film is free-standing and has that mean ε, and the sunlight is AM1.5G. The sphere is far smaller than the wavelength, and a value for a range is a mean over photon energy.", "The lowest plasmon is taken as the first energy at which ε₁ rises through zero with an ε₂ under 2, or under 5 if that zero is sharp. The strongest peak of energy loss can lie far higher. Over 8 eV ε₁ often grazes zero, so the plasmon can be many eV wide, and another zero could have counted. Its energy hasn't been tested against measurement."], "values": {"unscreened_plasma_energy_of_free_electrons_eV": 3.84, "least_unscreened_plasma_energy_over_polarisations_eV": 3.34, "polarisation_of_plasmon_and_onset": "across c", "lowest_plasmon_eV": 12.43, "interband_onset_eV": null, "reflectance_percent": {"450 nm": 45, "550 nm": 49, "633 nm": 48, "650 nm": 49}, "permittivity_at_633_nm": {"ε1": 0.36, "ε2": 15}, "interband_ε2": {"0.5 eV": 40, "0.75 eV": 43, "1 eV": 26, "1.25 eV": 22, "1.5 eV": 17, "2 eV": 15, "3 eV": 10, "5 eV": 4.8}, "colour_CIELAB": {"L*": 75, "a*": -1, "b*": 4, "C*": 4}, "sunlight_absorbed_by_an_opaque_piece_percent": 45, "daylight_through_a_10_nm_film_percent": 31, "width_of_hyperbolic_range_eV": 0.0, "absorption_of_a_small_sphere_in_water_um2_per_um3": {"400 to 700 nm": 20, "700 to 1350 nm": 7.2}, "mean_interband_ε2_from_800_to_2500_nm": 29}, "structure": {"cell": {"a": 3.577, "c": 10.662}, "sites": [["Y", "1a", 0, 0, 0], ["Y", "2g", 0, 0, 0.3327], ["Au", "1d", 0.5, 0.5, 0.5], ["Zn", "2h", 0.5, 0.5, 0.1616]], "relaxed_in": "r²SCAN", "starting_structure": "a calculated one from the Alexandria database"}, "ground_state": {"method": "r²SCAN", "program": "dft", "energy_above_hull_meV_per_atom": 11, "magnetic_order": "none"}, "notes_on_the_results": {"notes": ["The free electrons' plasma energy is 3.84 eV (4.1 across c and 3.3 along c). The plasmon is given for light polarised across c, where the crystal conducts best. That polarisation's ε₁ first rises through zero at 1.91 eV, but with an ε₂ of 14 that is too damped to count as a plasmon. The lowest zero that is sharp, or has little loss, is the plasmon at 12.43 eV.", "Up to 8 eV, the mean ε₂ of the transitions between bands has a local peak of 6.2 at 6.5 eV. For light polarised across c, the ε₂ of the transitions between bands is already over 1 at 0.3 eV, the lowest energy that is looked at, so no onset is given. A clear window, in which it stays under 1 just above the plasmon, is looked for only where the plasmon lies under 5 eV.", "Between 0.5 and 5 eV, a small sphere of it in water absorbs with its most prominent peak at 4.96 eV, where its cross-section for each volume is 95 μm² per μm³ and ε is −1.9 + 5.1i for the polarisation that absorbs most. The sphere's plasmon needs ε₁ near −3.5 and a small ε₂.", "From 3.36 eV to 3.49 eV, ε₁ is negative for one polarisation and positive for another. But to count as hyperbolic it has to be larger in size than ε₂ in both, and no such range is 0.05 eV wide. Within that stretch it comes nearest at 3.44 eV, where ε is 1.1 + 13i across c and −1.2 + 12i along c."]}, "run_times": {"this_property": ["r²SCAN single point with independent-particle optics (6 atoms, 432 k-points, 95 bands, k·p interpolation between the k-points): 49 s on 4 vCPUs (AMD EPYC)."]}}